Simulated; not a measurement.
{"formula": "WB4", "space_group": "P6_3/mmc", "property": "relaxed structure and ground state", "method": {"name": "r²SCAN", "program": "dft", "spin_orbit_shift_from": {"band gap": "r²SCAN+SOC", "formation energy": "r²SCAN+SOC"}, "in_general": "The crystal is relaxed with density functional theory in a plane-wave PAW code, using r²SCAN, a meta-GGA functional, with spin. DFT starts from a learned potential's guess (PET-MAD or PET-OMat) where that lies near the starting structure, and from the starting structure too where the guess goes far. A few collinear magnetic orders are tried wherever a moment survives, and the relaxation keeps the starting symmetry unless such an order lowers it. All this is at 0 K, for perfectly ordered crystals, without zero-point energy, spin–orbit coupling, a Hubbard U or long-range dispersion forces.", "caveats": ["Two compounds called WB₄ have this group. This is the stoichiometric one, made under high pressure, and a model of the usual one, which is about WB₄.₂, is calculated apart."]}, "structure": {"cell": {"a": 2.951, "c": 10.953}, "sites": [["W", "2c", "1/3", "2/3", 0.25], ["B", "4f", "1/3", "2/3", 0.0458], ["B", "4f", "1/3", "2/3", 0.6112]], "relaxed_in": "r²SCAN", "starting_structure": "a calculated one from the Open Quantum Materials Database", "before_relaxation": {"space_group": "P6_3/mmc", "cell": {"a": 2.951, "c": 10.999}, "sites": [["W", "2c", "1/3", "2/3", 0.25], ["B", "4f", "1/3", "2/3", 0.0454], ["B", "4f", "1/3", "2/3", 0.6109]]}}, "values": {"volume_Å3_per_atom": 8.26, "density_g_per_cm3": 9.13, "formation_energy_eV_per_atom": -0.242, "cohesive_energy_eV_per_atom": 6.79, "band_gap_eV": 0.0, "formation_energy_with_spin_orbit_eV_per_atom": -0.231, "band_gap_with_spin_orbit_eV": 0.0, "magnetic_order": "none"}, "notes_on_the_results": {"notes": ["Relaxed WB₄: space group P6_3/mmc, 10 atoms in the primitive cell, 8.26 Å³ per atom, 9.13 g/cm³", "Neighbours: W has 8 B (2 at 2.24 and 6 at 2.28 Å) and 6 W at 2.95 Å. B1 has 7 B (1 at 1.72, 3 at 1.85 and 3 at 1.98 Å) and 1 W at 2.24 Å. B2 has 4 B (1 at 1.72 and 3 at 1.85 Å) and 3 W at 2.28 Å.", "Formation energy: −0.242 eV per atom, from bcc W (space group Im-3m) and α-rhombohedral B (space group R-3m).", "Magnetism: no moments survive from a start with parallel spins.", "Band gap (r²SCAN): none, so it is a metal. Its electrons could fill whole bands, but these overlap the next by at least 0.90 eV. The density of states at the Fermi level, averaged over about 0.1 eV, is 0.09 per eV per atom.", "In r²SCAN it is a metal with spin–orbit coupling and without it. The coupling hardly changes the density of states at the Fermi level.", "In r²SCAN the coupling raises the formation energy by 0.011 eV per atom, to −0.231."]}, "run_times": {"this_calculation": ["The learned potential PET-MAD, first guess at the structure, which DFT may not use (10 atoms): 15 s on 4 vCPUs (AMD EPYC).", "r²SCAN single point, 4 runs (10 atoms): from 5 s (192 k-points, spin-polarised) to 10 s (576 k-points, spin-polarised, light settings) on 4 vCPUs (AMD EPYC), summing to 26 s.", "r²SCAN relaxation (10 atoms, 676 k-points, 7 steps): 12 s on 4 vCPUs (AMD EPYC).", "r²SCAN single point with band energies (10 atoms, 676 k-points, bands at 216 k-points): 8 s on 4 vCPUs (AMD EPYC).", "r²SCAN single point with density of states (10 atoms, 300 k-points, 2,400-point k-mesh for the density of states): 8 s on 4 vCPUs (AMD EPYC).", "r²SCAN+SOC single point with density of states (10 atoms, 300 k-points, 2,400-point k-mesh for the density of states): 7 s on 16 vCPUs (AMD EPYC).", "Together these used 6.5 vCPU-minutes."]}}